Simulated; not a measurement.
{"formula": "NiCoTe4", "space_group": "P2/m", "property": "optical response and colour of a metal", "method": {"name": "r²SCAN+rVV10", "program": "dft", "known_error": "In our tests on 21 metals, its reflectance near 633 nm missed the measured one by 4 percentage points in the median, but by 19 to 28 in copper, TiN and AuAl₂, and in an earlier test by 38 in VN."}, "notes": ["The spectrum is that of independent particles, without local fields or spin–orbit coupling. The free electrons' damping isn't calculated, but taken as 0.1 eV. The transitions between bands are smeared by 0.1 eV, and their lifetimes, which would smooth peaks and dips, are left out.", "A reflectance is a flat surface's at normal incidence, and the colour is that of its mirror reflection in daylight. They and ε are means over polarisations. The film is free-standing and has that mean ε, and the sunlight is AM1.5G. The sphere is far smaller than the wavelength, and a value for a range is a mean over photon energy.", "Local fields would change ε most for light polarised perpendicular to its layers.", "The lowest plasmon is taken as the first energy at which ε₁ rises through zero with an ε₂ under 2, or under 5 if that zero is sharp. The strongest peak of energy loss can lie far higher. Over 8 eV ε₁ often grazes zero, so the plasmon can be many eV wide, and another zero could have counted. Its energy hasn't been tested against measurement."], "caution": "The crystal's structure or ground state is in some doubt; see the notes after the results.", "structure": {"cell": {"a": 5.396, "b": 3.811, "c": 6.614, "beta": 90.61}, "sites": [["Ni", "1a", 0, 0, 0], ["Co", "1f", 0, 0.5, 0.5], ["Te", "2m", 0.243, 0, 0.3412], ["Te", "2n", 0.2353, 0.5, 0.8316]], "relaxed_in": "r²SCAN+rVV10", "starting_structure": "a calculated one from the Materials Project"}, "values": {"unscreened_plasma_energy_of_free_electrons_eV": 3.98, "least_unscreened_plasma_energy_over_polarisations_eV": 2.93, "polarisation_of_plasmon_and_onset": "in the direction in which the crystal conducts best", "lowest_plasmon_eV": 18.78, "interband_onset_eV": null, "reflectance_percent": {"450 nm": 53, "550 nm": 58, "633 nm": 60, "650 nm": 59}, "permittivity_at_633_nm": {"ε1": -3.8, "ε2": 24}, "interband_ε2": {"0.5 eV": 38, "0.75 eV": 33, "1 eV": 30, "1.25 eV": 30, "1.5 eV": 26, "2 eV": 23, "3 eV": 11, "5 eV": 6.6}, "plasmonic_quality_−ε1/ε2_at_633_nm": 0.16, "colour_CIELAB": {"L*": 81, "a*": 1, "b*": 5, "C*": 5}, "sunlight_absorbed_by_an_opaque_piece_percent": 42, "daylight_through_a_10_nm_film_percent": 25, "width_of_hyperbolic_range_eV": 0.0, "absorption_of_a_small_sphere_in_water_um2_per_um3": {"400 to 700 nm": 18, "700 to 1350 nm": 4.9}, "mean_interband_ε2_from_800_to_2500_nm": 31}, "ground_state": {"method": "r²SCAN+rVV10", "program": "dft", "energy_above_hull_meV_per_atom": 0, "magnetic_order": "none"}, "notes_on_the_results": {"notes": ["The free electrons' plasma energy is 3.98 eV (4.5 along b, 4.3 nearly perpendicular to the ab plane and 2.9 at 8° from a). The plasmon is given for light polarised in the direction in which the crystal conducts best. That polarisation's ε₁ first rises through zero at 4.14 eV, but with an ε₂ of 5.0 that is too damped to count as a plasmon. With such a loss a zero counts only if its width is under a fifth of its energy, and this one's width is 1.21 eV. The lowest zero that is sharp, or has little loss, is the plasmon at 18.78 eV.", "For light polarised in the direction in which the crystal conducts best, the ε₂ of the transitions between bands is already over 1 at 0.3 eV, the lowest energy that is looked at, so no onset is given. A clear window, in which it stays under 1 just above the plasmon, is looked for only where the plasmon lies under 5 eV.", "At 633 nm, by axis, ε is −9.4 + 25i at 11° from c, −5.1 + 24i along b and 3.0 + 22i at 11° from a. Depending on the polarisation, the reflectance runs from 54 to 65%, a contrast of 11 points.", "The absorption of a small sphere of it in water has no strong, clear peak between 0.5 and 5 eV, but rises to 67 μm² per μm³ by 5 eV. The sphere's plasmon needs ε₁ near −3.5 and a small ε₂.", "From 0.54 eV to 2.42 eV, ε₁ is negative for one polarisation and positive for another, and that is the widest of several such stretches. But to count as hyperbolic it has to be larger in size than ε₂ in both, and no such range is 0.05 eV wide. Within that stretch it comes nearest at 0.73 eV, where ε is −20 + 48i at 12° from c and 10 + 25i at 12° from a.", "The remaining notes are on the crystal's structure and ground state.", "Only estimates put some other structures of this formula higher, so one may still be lower. They rest partly on a stored DFT result in the DFT code's r²SCAN, shifted by a fit to the scale of the DFT code's r²SCAN+rVV10, and partly on a structure that a learned potential relaxed, and DFT didn't."]}, "run_times": {"this_property": ["r²SCAN+rVV10 single point with independent-particle optics (6 atoms, 420 k-points, 49 empty bands): 87 min on 4 vCPUs (AMD EPYC)."]}}